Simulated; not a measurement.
{"formula": "KCa2BiCl8", "space_group": "P2/m", "property": "band gap", "method": {"name": "HSE06, without phonons or spin–orbit coupling, but for the values that name the coupling", "program": "dft", "known_error": "In our tests on 56 compounds of Tl, Pb or Bi, HSE06 without spin–orbit coupling missed the measured gap by 0.5 eV on average, and was usually too wide."}, "notes": ["The change that spin–orbit coupling makes to the gap is from HSE06 made self-consistent with it.", "In our tests on 16 gaps under 4 eV, HSE06 with the coupling was 0.2 eV narrower than measured on average, and it can be 1 eV narrower in an ionic crystal.", "Coordinates of k are in the reciprocal axes of the conventional cell."], "structure": {"cell": {"a": 6.286, "b": 8.515, "c": 6.554, "beta": 90.15}, "sites": [["K", "1a", 0, 0, 0], ["Ca", "2l", 0.5, 0.2444, 0.5], ["Bi", "1b", 0, 0.5, 0], ["Cl", "2m", 0.2673, 0, 0.6308], ["Cl", "2n", 0.2564, 0.5, 0.6554], ["Cl", "4o", 0.2544, 0.2753, 0.1577]], "relaxed_in": "r²SCAN+rVV10", "starting_structure": "a calculated one from the Alexandria database"}, "values": {"band_gap_eV": 4.6, "gap_type": "direct", "valence_top_at": "zone-boundary point k = (0.5, 0.5, 0)", "conduction_bottom_at": "zone-boundary point k = (0.5, 0.5, 0)", "least_direct_gap_eV": 4.6, "band_gap_with_spin_orbit_eV": 3.66, "gap_type_with_spin_orbit": "indirect, but nearly direct", "least_direct_gap_with_spin_orbit_eV": 3.68}, "ground_state": {"method": "r²SCAN+rVV10", "program": "dft", "energy_above_hull_meV_per_atom": 52, "band_gap_eV": 4.02, "band_gap_with_spin_orbit_eV": 3.12, "magnetic_order": "none"}, "run_times": {"this_property": ["HSE06 single point with band energies, 2 runs (12 atoms): 13 s (12 k-points, bands at 2 k-points) and 15 s (16 k-points, bands at 7 k-points) on 16 vCPUs (Intel Xeon).", "HSE06+SOC single point with band energies (12 atoms, 12 k-points, bands at 2 k-points): 53 s on 16 vCPUs (Intel Xeon).", "Together these used 22 vCPU-minutes."]}}